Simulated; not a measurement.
{"formula": "YBiNi2O6", "space_group": "R3", "property": "surface energy and band edges", "of": {"face": "(1 0 -1 4)", "terminations": ["half a plane of O, with O at 0.11 Å and 2 O at 1.02 Å beneath it as cut", "half a plane of O, with 2 O at 0.68 Å beneath it as cut"]}, "method": {"name": "r²SCAN+U (U = 2.4 eV on Ni) on a slab", "program": "dft"}, "notes": ["The cut leaves half of one plane on each side, and a face that ends in a whole plane can have very different values.", "The cut breaks 9.5 Ni–O (2.03 to 2.14 Å), 5.9 Y–O (2.20 to 2.36 Å) and 3.6 Bi–O (2.15 Å) bonds per nm², for the two new faces together.", "The slab's two sides differ, so its energy and stress are their means, and any pair of numbers is in the order of the terminations.", "With a U, the d or f electrons at a face may have several states, and no other was sought.", "The slab is bare and stoichiometric. A learned potential (PET-OMat) chose its cut.", "The values leave out spin–orbit coupling.", "The remaining notes are on the crystal's structure and ground state.", "In our tests on oxides of divalent Mn or Ni, the gap in r²SCAN with a U was mostly too narrow, by up to 1.8 eV.", "r²SCAN+U can choose the wrong magnetic order, or give one to a crystal that really has none."], "caution": "Some of these results are doubtful; see the notes after them.", "values": {"mean_surface_energy_J_per_m2": null, "ionisation_energy_eV": null, "electron_affinity_eV": null}, "structure": {"cell": {"a": 5.374, "c": 14.348}, "sites": [["Y", "3a", 0, 0, 0], ["Bi", "3a", 0, 0, 0.4895], ["Ni", "3a", 0, 0, 0.2853], ["Ni", "3a", 0, 0, 0.7881], ["O", "9b", 0.0151, 0.3148, 0.8824], ["O", "9b", 0.0247, 0.6285, 0.0532]], "relaxed_in": "r²SCAN+U (U = 2.4 eV on Ni)", "starting_structure": "a calculated one from the Alexandria database", "slab": {"atoms": 120, "thickness_A": 17.0, "surface_cell": {"a": 5.37, "b": 15.67, "gamma": 90.0}}}, "ground_state": {"method": "r²SCAN+U", "program": "dft", "energy_above_hull_meV_per_atom": 28, "magnetic_order": "ferrimagnetic"}, "notes_on_the_results": {"notes": ["Those differ slightly, which adds to the error of any difference between the runs, and can by itself fail a check.", "As cut, the slab has an electric field inside, from a polar cut or from charge that passes between its sides, and it wasn't relaxed. Another termination of this face needn't have one. Such a field tilts a slab's levels, and makes its energy depend on its thickness. So its figures are unreliable, and none is given as a value.", "The remaining notes are on the crystal's structure and ground state.", "Its opposed Ni moments are equal, as in an antiferromagnet, and it counts as ferrimagnetic only because no symmetry relates their sites."], "on_the_method": {"known_error": "None applies, since it gives no value."}}, "run_times": {"this_property": ["The learned potential PET-OMat, first guess at the structure, which DFT may not use (10 atoms): 11 s on 4 vCPUs (AMD EPYC).", "The learned potential PET-OMat, screening and relaxations of candidate slabs, 4 runs (at most 96 atoms): from 89 s (1 face) to 4.8 min (14 faces) on 16 vCPUs (AMD EPYC), summing to 12 min.", "r²SCAN+U single point, 2 runs (50 atoms, spin-polarised, cell with vacuum): 2.1 min (16 k-points) and 12 min (121 k-points) on 16 vCPUs.", "r²SCAN+U single point, 5 runs (spin-polarised): from 20 s (10 atoms, 96 k-points) to 50 s (20 atoms, 48 k-points) on 4 vCPUs (AMD EPYC), summing to 2.6 min.", "r²SCAN+U single point, 23 runs (spin-polarised): from 15 s (20 atoms, 56 k-points) to 8.1 min (60 atoms, 77 k-points, cell with vacuum) on 16 vCPUs (AMD EPYC), summing to 68 min.", "r²SCAN+U single point, 3 runs (spin-polarised, cell with vacuum): from 13 min (100 atoms, 60 k-points) to 19 min (120 atoms, 44 k-points) on 32 vCPUs (AMD EPYC), summing to 46 min.", "r²SCAN+U relaxation in a fixed cell, 5 runs (spin-polarised, cell with vacuum): from 44 s (30 atoms, 9 k-points, 7 steps) to 12 min (100 atoms, 15 k-points, 11 steps) on 16 vCPUs (AMD EPYC), summing to 24 min.", "r²SCAN+U single point with band energies, 2 runs (spin-polarised, cell with vacuum): 7.6 min (50 atoms, 110 k-points, bands at 38 k-points) and 9.8 min (100 atoms, 18 k-points, bands at 22 k-points) on 16 vCPUs (AMD EPYC).", "r²SCAN+U single point with band energies (10 atoms, 4×4×4 k-mesh, bands at 1 k-point, spin-polarised): 8 s on 4 vCPUs (AMD EPYC).", "HSE06 single point (10 atoms, 4×4×4 k-mesh, spin-polarised): 26 s on 16 vCPUs (AMD EPYC).", "HSE06 single point, 2 runs (spin-polarised, cell with vacuum): 3.6 min (30 atoms, 16 k-points) and 6.2 min (60 atoms, 6 k-points) on 16 vCPUs (AMD EPYC).", "Together these used 63 vCPU-hours.", "These runs were for 7 cuts of its faces together."]}}